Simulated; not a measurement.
{"material": "amorphous As₂₆Ge₂₁Te₄₃Se₁₀", "nominal_atomic_percent": {"As": 26.0, "Ge": 21.0, "Se": 10.0, "Te": 43.0}, "how_its_cells_were_made": "A learned potential (a NEP) cooled 6 melts of about 100 atoms (starting temperature 1200 K) at 0.7 K/ps, under 0.3 GPa, and another, PET-MAD, annealed them. VASP, in r²SCAN+rVV10 without spin, then relaxed each glass's atoms and volume at 0 K. The melts were cooled under a load, which was chosen to bring six trial glasses near their measured densities. So fast a quench leaves more disorder than a real glass has, and the composition may really crystallise or unmix.", "cell": "Number 6 of 6. One cell's values scatter about the glass's.", "atoms_in_the_cell": {"As": 26, "Ge": 21, "Se": 10, "Te": 43}, "structure": {"method": "A learned potential's quench, last relaxed in r²SCAN+rVV10 by our DFT code.", "cubic_cell_side_angstrom": 14.703, "positions_angstrom": {"As": [[8.21, 4.85, 2.03], [11.85, 2.37, 1.3], [11.1, 13.72, 3.05], [3.38, 6.86, 11.2], [4.35, 10.25, 14.47], [12.79, 0.24, 0.44], [7.09, 11.77, 8.13], [10.59, 10.21, 7.94], [14.11, 3.49, 1.24], [14.16, 2.51, 10.37], [11.41, 10.86, 4.36], [7.99, 7.39, 1.4], [11.92, 1.87, 11.21], [13.03, 13.76, 8.87], [10.88, 5.25, 11.48], [4.53, 6.11, 1.84], [13.08, 12.2, 3.08], [13.2, 6.27, 11.57], [13.68, 4.31, 8.76], [7.49, 0.91, 9.32], [10.71, 13.59, 0.63], [12.08, 1.28, 3.53], [1.65, 14.67, 7.62], [8.27, 11.45, 4.25], [10.38, 7.42, 2.18], [3.67, 5.96, 5.65]], "Ge": [[7.42, 4.47, 10.93], [2.88, 12.55, 7.07], [5.46, 13.88, 2.06], [11.0, 7.13, 14.55], [14.4, 11.12, 6.38], [5.77, 11.32, 4.67], [7.09, 7.82, 3.72], [10.67, 9.86, 2.18], [5.03, 4.43, 0.01], [12.36, 11.45, 9.19], [3.63, 12.65, 14.08], [5.44, 4.47, 9.27], [9.94, 7.51, 11.18], [11.02, 3.58, 6.36], [3.01, 11.08, 11.1], [2.25, 8.98, 14.11], [2.55, 1.25, 1.35], [1.39, 4.96, 8.64], [8.72, 10.53, 9.52], [9.31, 6.5, 7.62], [1.06, 6.64, 3.09]], "Se": [[9.74, 8.67, 13.25], [2.62, 4.88, 2.54], [2.39, 6.69, 13.45], [3.09, 13.32, 11.85], [4.42, 11.88, 2.74], [4.46, 1.24, 2.76], [14.56, 10.59, 8.69], [7.01, 3.29, 0.68], [5.67, 13.85, 14.39], [1.78, 11.37, 5.28]], "Te": [[5.14, 9.94, 12.04], [6.35, 13.41, 10.09], [11.47, 7.91, 9.01], [10.29, 4.72, 13.91], [13.46, 5.38, 2.95], [3.58, 10.55, 8.65], [1.66, 13.57, 0.82], [9.44, 12.01, 11.54], [3.09, 4.22, 10.64], [8.78, 0.66, 0.94], [12.71, 10.84, 0.85], [13.51, 7.36, 13.95], [7.66, 8.15, 10.14], [2.46, 3.81, 6.53], [13.47, 2.7, 6.72], [14.4, 4.09, 12.44], [5.97, 5.9, 12.76], [0.63, 1.92, 2.97], [10.84, 5.98, 5.44], [10.87, 0.42, 9.26], [8.26, 10.72, 1.59], [9.54, 3.88, 8.5], [6.24, 5.18, 3.79], [1.37, 7.42, 9.4], [4.8, 8.79, 4.5], [8.76, 8.95, 5.37], [1.44, 8.96, 1.9], [2.73, 0.69, 5.38], [0.83, 10.09, 12.17], [12.03, 11.03, 11.7], [5.41, 2.16, 7.86], [1.44, 7.48, 5.56], [9.85, 2.04, 4.64], [9.0, 13.01, 6.92], [5.09, 13.59, 5.97], [5.29, 6.56, 7.66], [13.12, 9.07, 5.29], [13.42, 0.23, 12.63], [13.35, 13.55, 6.25], [7.68, 14.32, 3.32], [6.97, 1.95, 11.68], [3.17, 2.7, 13.95], [3.38, 1.05, 9.35]]}}, "density": {"method": "The volume that VASP's r²SCAN+rVV10 gave after the learned potential's quench.", "known_error": "It was about 4% under the measured density in 32 chalcogenide glasses and films.", "g_per_cm3": 5.09}, "thermal_conductivity": {"method": "Calculated by the harmonic theory of Allen and Feldman, in r²SCAN+rVV10 without spin, by our plane-wave PAW DFT code. That relaxed the cell's atoms again at its volume, to 0.003 eV/Å, and found its force constants by perturbation theory, at 300 eV and Γ. They were interpolated to 4×4×4 wavevectors, with the long-ranged forces of the Born charges. A mode's diffusivity sums its couplings to the others by the heat flux, and we gave that sum's delta function a Gaussian's standard deviation of 0.34 meV, which is four spacings of the lower half of the modes. The modes have Bose–Einstein statistics, and the structure is frozen at every temperature. Anharmonicity, the long free paths of sound waves, any electrons' heat and a film's interfaces are left out.", "known_error": "It usually reads low, and it failed its check on changes. For about 35 chalcogenide glasses and films at room temperature, it gave a median of about 0.75 of the measured value, and 0.6 to 1.15 for eight in ten. Most bulk selenides read about 0.7, as did Ge₂Sb₂Te₅, the best-measured film, while one laboratory's films and two Te-rich glasses mostly read high. It followed the changes among bulk Ge–Ga–Se glasses, but among like tellurides it did worse than assuming none. Other temperatures are unchecked, and many such glasses soften or crystallise below 600 K.", "at_300_k_w_per_m_k": 0.134, "along_x_y_and_z_at_300_k_w_per_m_k": [0.128, 0.145, 0.128], "by_temperature_w_per_m_k": {"100 K": 0.124, "150 K": 0.13, "200 K": 0.132, "250 K": 0.133, "300 K": 0.134, "400 K": 0.134, "500 K": 0.135, "600 K": 0.135}}, "dielectric_response": {"method": "Perturbation theory in r²SCAN+rVV10 by our DFT code, on one shifted k-point, with the ions' part from the harmonic modes at Γ. One soft mode can dominate that part in a cell.", "known_error": "These weren't checked against measurements, and defect levels in a quenched cell's gap can inflate them. In 99 chalcogenide cells the electronic constant was a median 6% above that of a method in VASP, and the static one 9%. In this cell, the program warned that the k-points may be too few for this response.", "electronic_dielectric_constant": 14.0, "static_dielectric_constant": 23.0, "mean_born_charges_e": {"As": 0.68, "Ge": 2.09, "Se": -1.62, "Te": -1.05}}, "run_times": ["r²SCAN+rVV10 relaxation, perturbation theory with a field and Allen–Feldman sums in our DFT code (100 atoms): 1,135 s on 16 vCPUs (AMD EPYC)."]}